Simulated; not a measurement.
{"material": "NaTa₀.₇₅Sb₀.₂₅O₃/KTa₀.₇₅Sb₀.₂₅O₃ on KTa₀.₇₅Sb₀.₂₅O₃(001)", "family": "junctions of perovskite oxides", "design": {"substrate": "KTa0.75Sb0.25O3", "face": "001", "first": "NaTa0.75Sb0.25O3", "second": "KTa0.75Sb0.25O3"}, "junction": "NaTa₀.₇₅Sb₀.₂₅O₃/KTa₀.₇₅Sb₀.₂₅O₃ on KTa₀.₇₅Sb₀.₂₅O₃(001)", "structure": "perovskite", "substrate": "KTa₀.₇₅Sb₀.₂₅O₃", "face": "(001)", "method": {"program": "dft", "version": "0.2.0 for most permittivities and relaxations of superlattices", "settings": "PAW at 520 eV. Each layer is relaxed in r²SCAN as a strained bulk crystal. Its band edges are those of a dielectric-dependent hybrid, which is PBE0 with its share of exact exchange set once to the inverse of the layer's electronic permittivity in r²SCAN. r²SCAN adds the shifts from a finer k-mesh and from spin–orbit coupling. The potentials at the atoms of an r²SCAN superlattice line up the two layers, whose middles are held while the interfaces relax, and the barriers are the mean of its two interfaces'."}, "check_against_measurements": {"summary": "The barrier for holes was compared with five measured junctions (Schafranek et al., 2011; Treske et al., 2015; Baniecki et al., 2017; Kim et al., 2019; Hoffmann et al., 2026), which are too few for a verdict. Two of the five are photoemission values that their authors think 0.3 and 0.4 eV too small, and two more junctions were left out since laboratories disagree. Its mean error was 0.58 eV in a value, more than the measured values' mean size of 0.34 eV, and 0.43 eV in a change between two junctions, which beats predicting no change (0.73 eV) only through one of the five. Two barriers calculated as 1.1 eV were measured as 0.16 and 0.30 eV, and one calculated as −0.54 eV as 0.15 eV. HSE06, which hadn't been chosen beforehand, did better on the same five, with 0.37 eV in a value and 0.16 eV in a change. The barrier for electrons did worse than predicting no change, with a mean error of 1.2 eV on six junctions, whose values were derived from valence offsets and gaps, or from tunnelling fits that their authors call underestimates (Kim et al., 2017 and 2019; Cho et al., 2021). Alloys and the gaps are unchecked.", "properties": {"barrier for holes": {"bar": "missed, with too few cases, an error in a change of 0.43 eV, against a bar of 0.35 and 0.73 for predicting no change, and an error in a value of 0.58 eV, against a bar of 0.17", "least_change_taken_as_resolved": "0.75 eV"}}, "failed": {"barrier for electrons": "an error in a change of 0.83 eV, against a bar of 0.13 and 0.27 for predicting no change"}}, "warnings": "An alloy is one small ordered cell, the interfaces are undoped, and the atoms don't vibrate. Whether a layer could be grown, or would relax its strain, separate or take another structure, is untested. Each bulk layer keeps a centre of inversion, so a ferroelectric is calculated unpolarised. The superlattice's free planes can polarise. In five junctions with a titanate, barring their moves in the plane changed the r²SCAN line-up by up to 0.05 eV. Relaxed in the DFT code's r²SCAN, eleven alloys' lattice constants lay from 0.1% below to 0.8% above the interpolated ones, so an alloy's strains can be out by that much. Two B cations in equal amounts are in rock-salt order, whose gap may be far from a random alloy's. The layers share an AO plane at one interface and a BO₂ plane at the other, and the barriers are the mean of the two. Those planes leave no charge even where the cations' valences differ, so any electron gas is left out.", "definitions": "The barrier for electrons is the second layer's conduction edge less the first's, and that for holes is the first's valence edge less the second's. Of the four methods, the last is the result, and the only one that the check against measurements speaks of. The substrate only sets the lattice in the plane. Strain is positive under tension, against a lattice that in an alloy is interpolated linearly between calculated ones.", "barriers_from_the_first_layer_into_the_second_eV": {"r²SCAN": {"electrons": -0.194, "holes": 0.074}, "HSE06": {"electrons": -0.222, "holes": 0.1}, "dielectric-dependent hybrid": {"electrons": -0.235, "holes": 0.067}, "that hybrid with spin–orbit coupling": {"electrons": -0.239, "holes": 0.066}}, "calculated_alignment": "between straddling and staggered, as one barrier is under 0.1 eV", "layers": [{"material": "NaTa₀.₇₅Sb₀.₂₅O₃", "is_an_ordered_model_of_an_alloy": true, "strains_along_the_cell_vectors_in_the_plane_percent": [2.92, 2.92], "principal_strains_in_the_plane_percent": [2.92, 2.92], "strain_along_the_growth_percent": -0.59, "mean_bonds_A": {"Ta–O": 1.995, "Sb–O": 1.997}, "mean_B_O_B_angles_degrees": {"in the plane": 164.3, "across the plane": 156.6}, "electronic_permittivity_r2scan": 4.42, "share_of_exact_exchange": 0.226, "orbitals_of_the_edges_r2scan": {"valence": {"O 2p": 0.999}, "conduction": {"O 2p": 0.012, "Ta 5d": 0.975, "Sb 5s": 0.009}}, "gap_eV": {"r²SCAN": 2.827, "HSE06": 3.79, "dielectric-dependent hybrid": 4.328, "that hybrid with spin–orbit coupling": 4.296}, "structure_before_relaxing_A": {"symbols": ["O", "O", "O", "O", "O", "O", "O", "O", "O", "O", "O", "O", "Ta", "Ta", "Ta", "Sb", "Na", "Na", "Na", "Na"], "cell": [[5.634, 0.0, 0.0], [0.0, 5.634, 0.0], [0.0, 0.0, 7.609322]], "positions": [[1.26765, 1.54935, -0.190218], [4.08465, 1.26765, 0.190218], [1.54935, 4.36635, -0.190218], [4.36635, 4.08465, 0.190218], [0.281722, 0.0, 1.90233], [2.535278, 2.817, 1.90233], [1.26765, 1.54935, 3.994879], [4.08465, 1.26765, 3.614442], [1.54935, 4.36635, 3.994879], [4.36635, 4.08465, 3.614442], [-0.281722, 0.0, 5.706991], [3.098722, 2.817, 5.706991], [0.0, 0.0, 0.0], [2.817, 2.817, 0.0], [0.0, 0.0, 3.804661], [2.817, 2.817, 3.804661], [2.817, 0.0, 1.90233], [0.0, 2.817, 1.90233], [2.817, 0.0, 5.706991], [0.0, 2.817, 5.706991]]}, "structure_after_relaxing_A": {"symbols": ["O", "O", "O", "O", "O", "O", "O", "O", "O", "O", "O", "O", "Ta", "Ta", "Ta", "Sb", "Na", "Na", "Na", "Na"], "cell": [[5.634, 0.0, 0.0], [0.0, 5.634, 0.0], [-0.000438, -0.000256, 7.696397]], "positions": [[1.409348, 1.409101, 7.434037], [4.225638, 1.410564, 0.261002], [1.407924, 4.223181, 7.435395], [4.224213, 4.224644, 0.26236], [0.385737, 0.001384, 1.92434], [2.407299, 2.815971, 1.92927], [1.404726, 1.410063, 4.1359], [4.224582, 1.405924, 3.562015], [1.40898, 4.227821, 4.134382], [4.228836, 4.223682, 3.560497], [5.247824, -0.001639, 5.772057], [3.226262, 2.817774, 5.767128], [-0.0, -0.0, -0.0], [2.817, 2.817, -0.0], [-0.000219, -0.000128, 3.848199], [2.816781, 2.816872, 3.848199], [2.860402, -0.000298, 1.923574], [-0.045363, 2.815923, 1.924533], [2.77316, 4.3e-05, 5.772823], [0.044924, 2.817822, 5.771864]]}}, {"material": "KTa₀.₇₅Sb₀.₂₅O₃", "is_an_ordered_model_of_an_alloy": true, "strains_along_the_cell_vectors_in_the_plane_percent": [0.0, 0.0], "principal_strains_in_the_plane_percent": [0.0, 0.0], "strain_along_the_growth_percent": -0.05, "mean_bonds_A": {"Ta–O": 1.991, "Sb–O": 1.992}, "mean_B_O_B_angles_degrees": {"in the plane": 180.0, "across the plane": 180.0}, "electronic_permittivity_r2scan": 4.53, "share_of_exact_exchange": 0.221, "orbitals_of_the_edges_r2scan": {"valence": {"O 2p": 1.0}, "conduction": {"Ta 5d": 1.0}}, "gap_eV": {"r²SCAN": 2.707, "HSE06": 3.668, "dielectric-dependent hybrid": 4.161, "that hybrid with spin–orbit coupling": 4.124}, "structure_before_relaxing_A": {"symbols": ["O", "O", "O", "O", "O", "O", "O", "O", "O", "O", "O", "O", "Ta", "Ta", "Ta", "Sb", "K", "K", "K", "K"], "cell": [[5.634, 0.0, 0.0], [0.0, 5.634, 0.0], [0.0, 0.0, 7.967]], "positions": [[1.26765, 1.54935, -0.199192], [4.08465, 1.26765, 0.199192], [1.54935, 4.36635, -0.199192], [4.36635, 4.08465, 0.199192], [0.281676, 0.0, 1.99175], [2.535324, 2.817, 1.99175], [1.26765, 1.54935, 4.182692], [4.08465, 1.26765, 3.784308], [1.54935, 4.36635, 4.182692], [4.36635, 4.08465, 3.784308], [-0.281676, 0.0, 5.97525], [3.098676, 2.817, 5.97525], [0.0, 0.0, 0.0], [2.817, 2.817, 0.0], [0.0, 0.0, 3.9835], [2.817, 2.817, 3.9835], [2.817, 0.0, 1.99175], [0.0, 2.817, 1.99175], [2.817, 0.0, 5.97525], [0.0, 2.817, 5.97525]]}, "structure_after_relaxing_A": {"symbols": ["O", "O", "O", "O", "O", "O", "O", "O", "O", "O", "O", "O", "Ta", "Ta", "Ta", "Sb", "K", "K", "K", "K"], "cell": [[5.634, 0.0, 0.0], [0.0, 5.634, 0.0], [0.000251, 0.000479, 7.963055]], "positions": [[1.408813, 1.409122, 7.963027], [4.2254, 1.408606, 3.8e-05], [1.408851, 4.225873, 7.963017], [4.225438, 4.225358, 2.8e-05], [8.2e-05, 6.5e-05, 1.990797], [2.81701, 2.817059, 1.989748], [1.408006, 1.408068, 3.981541], [4.226302, 1.408123, 3.98153], [1.407949, 4.226356, 3.981525], [4.226245, 4.226411, 3.981514], [5.634169, 0.000414, 5.972259], [2.817241, 2.81742, 5.973307], [0.0, 0.0, 0.0], [2.817, 2.817, 0.0], [0.000125, 0.00024, 3.981528], [2.817125, 2.81724, 3.981528], [2.817045, 8.1e-05, 1.988416], [3.1e-05, 2.817086, 1.988446], [2.817206, 0.000398, 5.974639], [0.00022, 2.817394, 5.974609]]}}], "superlattice": {"thicknesses_A": {"KTa₀.₇₅Sb₀.₂₅O₃": 21.9, "NaTa₀.₇₅Sb₀.₂₅O₃": 25.0}, "atoms_held": [1, 3, 6, 8, 11, 14, 17, 20, 23, 26, 29, 31, 34, 36, 39, 42, 45, 48, 51, 53, 56, 59, 63, 66, 70, 73, 76, 79, 82, 85, 89, 92, 95, 98, 102, 105, 108, 111, 115, 118], "structure_before_relaxing_A": {"symbols": ["O", "O", "O", "O", "O", "O", "O", "O", "O", "O", "O", "O", "O", "O", "O", "O", "O", "O", "O", "O", "O", "O", "O", "O", "O", "O", "O", "O", "O", "O", "O", "O", "O", "Ta", "Ta", "Ta", "Ta", "Ta", "Ta", "Ta", "Ta", "Sb", "Sb", "Sb", "K", "K", "K", "K", "K", "K", "K", "K", "K", "K", "K", "O", "O", "O", "O", "O", "O", "O", "O", "O", "O", "O", "O", "O", "O", "O", "O", "O", "O", "O", "O", "O", "O", "O", "O", "O", "O", "O", "O", "O", "O", "O", "O", "O", "O", "O", "O", "O", "O", "O", "Ta", "Ta", "Ta", "Ta", "Ta", "Ta", "Ta", "Ta", "Ta", "Ta", "Sb", "Sb", "Sb", "Na", "Na", "Na", "Na", "Na", "Na", "Na", "Na", "Na", "Na", "Na", "Na", "Na"], "cell": [[5.634, 0.0, 0.0], [0.0, 5.634, 0.0], [-0.000733, 0.000485, 46.911692]], "positions": [[1.407829, 1.409128, 46.911663], [1.408813, 1.409122, 7.963027], [1.409064, 1.409601, 15.926082], [4.225651, 1.409085, 7.963093], [4.225902, 1.409564, 15.926148], [1.407867, 4.225879, 46.911653], [1.408851, 4.225873, 7.963017], [1.409102, 4.226352, 15.926072], [4.225689, 4.225837, 7.963083], [4.22594, 4.226316, 15.926138], [8.2e-05, 6.5e-05, 1.990797], [0.000333, 0.000544, 9.953852], [0.000584, 0.001023, 17.916907], [2.81701, 2.817059, 1.989748], [2.817261, 2.817538, 9.952803], [2.817512, 2.818017, 17.915858], [1.408006, 1.408068, 3.981541], [1.408257, 1.408547, 11.944596], [1.408508, 1.409026, 19.907651], [4.226302, 1.408123, 3.98153], [4.226553, 1.408602, 11.944585], [4.226804, 1.409081, 19.90764], [1.407949, 4.226356, 3.981525], [1.4082, 4.226835, 11.94458], [1.408451, 4.227314, 19.907635], [4.226245, 4.226411, 3.981514], [4.226496, 4.22689, 11.944569], [4.226747, 4.227369, 19.907624], [0.000169, 0.000414, 5.972259], [0.00042, 0.000893, 13.935314], [2.817241, 2.81742, 5.973307], [2.817492, 2.817899, 13.936362], [2.817743, 2.818378, 21.899417], [0.0, -0.0, -0.0], [0.000251, 0.000479, 7.963055], [0.000502, 0.000958, 15.92611], [2.817251, 2.817479, 7.963055], [2.817502, 2.817958, 15.92611], [0.000125, 0.00024, 3.981528], [0.000376, 0.000719, 11.944583], [0.000627, 0.001198, 19.907638], [2.817125, 2.81724, 3.981528], [2.817376, 2.817719, 11.944583], [2.817627, 2.818198, 19.907638], [2.817045, 8.1e-05, 1.988416], [2.817296, 0.00056, 9.951471], [2.817547, 0.001039, 17.914526], [3.1e-05, 2.817086, 1.988446], [0.000282, 2.817565, 9.951501], [0.000533, 2.818044, 17.914556], [2.817206, 0.000398, 5.974639], [2.817457, 0.000877, 13.937694], [0.00022, 2.817394, 5.974609], [0.000471, 2.817873, 13.937664], [0.000722, 2.818352, 21.900719], [1.410367, 1.41061, 23.56014], [1.409929, 1.410354, 31.256537], [1.409491, 1.410098, 38.952934], [4.226219, 1.411817, 24.083502], [4.225781, 1.411561, 31.779899], [4.225343, 1.411305, 39.476296], [4.225638, 1.410564, 0.261002], [1.408943, 4.22469, 23.561498], [1.408505, 4.224434, 31.257895], [1.408067, 4.224178, 38.954292], [4.224794, 4.225897, 24.08486], [4.224356, 4.225641, 31.781257], [4.223918, 4.225385, 39.477654], [4.224213, 4.224644, 0.26236], [0.386318, 0.002637, 25.74684], [0.38588, 0.002381, 33.443237], [0.385442, 0.002125, 41.139634], [2.40788, 2.817224, 25.75177], [2.407442, 2.816968, 33.448167], [2.407004, 2.816712, 41.144564], [1.405307, 1.411316, 27.9584], [1.404869, 1.41106, 35.654797], [1.404431, 1.410804, 43.351194], [4.225163, 1.407177, 27.384515], [4.224725, 1.406921, 35.080912], [4.224287, 1.406665, 42.777309], [1.409561, 4.229074, 27.956882], [1.409123, 4.228818, 35.653279], [1.408685, 4.228562, 43.349676], [4.229417, 4.224935, 27.382997], [4.228979, 4.224679, 35.079394], [4.228541, 4.224423, 42.775791], [5.248843, 5.63387, 21.89816], [5.248405, 5.633614, 29.594557], [5.247967, 5.633358, 37.290954], [5.247529, 5.633102, 44.987351], [3.226843, 2.819027, 29.589628], [3.226405, 2.818771, 37.286025], [3.225967, 2.818515, 44.982422], [0.000581, 0.001253, 23.8225], [0.000143, 0.000997, 31.518897], [-0.000295, 0.000741, 39.215294], [2.817581, 2.818253, 23.8225], [2.817143, 2.817997, 31.518897], [2.816705, 2.817741, 39.215294], [2.817, 2.817, -0.0], [0.000362, 0.001125, 27.670699], [-7.6e-05, 0.000869, 35.367096], [-0.000514, 0.000613, 43.063493], [2.817362, 2.818125, 27.670699], [2.816924, 2.817869, 35.367096], [2.816486, 2.817613, 43.063493], [2.860983, 0.000955, 25.746074], [2.860545, 0.000699, 33.442471], [2.860107, 0.000443, 41.138868], [5.589218, 2.817176, 25.747033], [5.58878, 2.81692, 33.44343], [5.588342, 2.816664, 41.139827], [2.774179, 0.001552, 21.898926], [2.773741, 0.001296, 29.595323], [2.773303, 0.00104, 37.29172], [2.772865, 0.000784, 44.988117], [0.045505, 2.819075, 29.594364], [0.045067, 2.818819, 37.290761], [0.044629, 2.818563, 44.987158]]}, "structure_after_relaxing_A": {"symbols": ["O", "O", "O", "O", "O", "O", "O", "O", "O", "O", "O", "O", "O", "O", "O", "O", "O", "O", "O", "O", "O", "O", "O", "O", "O", "O", "O", "O", "O", "O", "O", "O", "O", "Ta", "Ta", "Ta", "Ta", "Ta", "Ta", "Ta", "Ta", "Sb", "Sb", "Sb", "K", "K", "K", "K", "K", "K", "K", "K", "K", "K", "K", "O", "O", "O", "O", "O", "O", "O", "O", "O", "O", "O", "O", "O", "O", "O", "O", "O", "O", "O", "O", "O", "O", "O", "O", "O", "O", "O", "O", "O", "O", "O", "O", "O", "O", "O", "O", "O", "O", "O", "Ta", "Ta", "Ta", "Ta", "Ta", "Ta", "Ta", "Ta", "Ta", "Ta", "Sb", "Sb", "Sb", "Na", "Na", "Na", "Na", "Na", "Na", "Na", "Na", "Na", "Na", "Na", "Na", "Na"], "cell": [[5.634, 0.0, 0.0], [0.0, 5.634, 0.0], [-0.000733, 0.000485, 46.911692]], "positions": [[1.410246, 1.41086, 46.784855], [1.408813, 1.409122, 7.963027], [1.408379, 1.409486, 15.911999], [4.225651, 1.409085, 7.963093], [4.225184, 1.409794, 15.931904], [1.410993, 4.226735, 46.784956], [1.408851, 4.225873, 7.963017], [1.408493, 4.226009, 15.91202], [4.225689, 4.225837, 7.963083], [4.225312, 4.225463, 15.93194], [0.071534, 0.000934, 2.003598], [0.000333, 0.000544, 9.953852], [0.03174, 0.000536, 17.906861], [2.739981, 2.817897, 2.000832], [2.817261, 2.817538, 9.952803], [2.777902, 2.817402, 17.907743], [1.406341, 1.408516, 4.014561], [1.408257, 1.408547, 11.944596], [1.426114, 1.393844, 19.964714], [4.224874, 1.408464, 3.964954], [4.226553, 1.408602, 11.944585], [4.227514, 1.406399, 19.845006], [1.406142, 4.226757, 4.014573], [1.4082, 4.226835, 11.94458], [1.426225, 4.240877, 19.964454], [4.224618, 4.227282, 3.964957], [4.226496, 4.22689, 11.944569], [4.227752, 4.228072, 19.844746], [-0.010968, 0.000616, 5.977596], [0.00042, 0.000893, 13.935314], [2.829635, 2.817636, 5.97692], [2.817492, 2.817899, 13.936362], [2.951765, 2.817362, 21.857164], [-0.012808, 0.001053, 0.014825], [0.000251, 0.000479, 7.963055], [0.00261, 0.000664, 15.920885], [2.817251, 2.817479, 7.963055], [2.814769, 2.817663, 15.919996], [0.006168, 0.000683, 3.989313], [0.000376, 0.000719, 11.944583], [-0.01108, 0.000441, 19.894115], [2.813333, 2.817709, 3.987775], [2.817376, 2.817719, 11.944583], [2.825328, 2.817388, 19.891612], [2.813742, 0.000878, 2.00017], [2.817296, 0.00056, 9.951471], [2.817003, 0.000377, 17.908969], [0.002736, 2.817851, 2.000792], [0.000282, 2.817565, 9.951501], [0.005007, 2.81736, 17.906009], [2.819024, 0.000683, 5.978276], [2.817457, 0.000877, 13.937694], [-0.002342, 2.817638, 5.978366], [0.000471, 2.817873, 13.937664], [0.013856, 2.817247, 21.861157], [1.452802, 1.385928, 23.669107], [1.409929, 1.410354, 31.256537], [1.405541, 1.414306, 38.951708], [4.253748, 1.416686, 23.996978], [4.225781, 1.411561, 31.779899], [4.221363, 1.407998, 39.474068], [4.227259, 1.409431, 0.11581], [1.455849, 4.251259, 23.668217], [1.408505, 4.224434, 31.257895], [1.412312, 4.229008, 38.952467], [4.256572, 4.214599, 23.997757], [4.224356, 4.225641, 31.781257], [4.228062, 4.222096, 39.475091], [4.22849, 4.225225, 0.115912], [0.333056, -0.00064, 25.75637], [0.38588, 0.002381, 33.443237], [0.377156, 0.003068, 41.135387], [2.466875, 2.8169, 25.757586], [2.407442, 2.816968, 33.448167], [2.415684, 2.819136, 41.137829], [1.415443, 1.406857, 27.949605], [1.404869, 1.41106, 35.654797], [1.399308, 1.413625, 43.322518], [4.236481, 1.414859, 27.402687], [4.224725, 1.406921, 35.080912], [4.217567, 1.407846, 42.804117], [1.40894, 4.222734, 27.949436], [1.409123, 4.228818, 35.653279], [1.402144, 4.226941, 43.322185], [4.22844, 4.22906, 27.402491], [4.228979, 4.224679, 35.079394], [4.220343, 4.227306, 42.803915], [5.469885, 5.633837, 21.859637], [5.248423, 5.634879, 29.600492], [5.247967, 5.633358, 37.290954], [5.342206, 5.635196, 44.990739], [3.22654, 2.819299, 29.595326], [3.226405, 2.818771, 37.286025], [3.130679, 2.818501, 44.982163], [0.042579, -1.3e-05, 23.820703], [0.000143, 0.000997, 31.518897], [-0.000529, 0.00117, 39.211569], [2.829364, 2.817086, 23.825076], [2.817143, 2.817997, 31.518897], [2.818194, 2.818249, 39.211107], [2.839718, 2.818069, 0.010871], [-0.000999, 0.000853, 27.678509], [-7.6e-05, 0.000869, 35.367096], [0.005157, 0.001871, 43.058756], [2.826636, 2.818037, 27.679139], [2.816924, 2.817869, 35.367096], [2.804808, 2.818778, 43.055807], [2.853536, 0.001054, 25.716662], [2.860545, 0.000699, 33.442471], [2.855145, 0.000117, 41.138331], [5.619764, 2.817661, 25.75671], [5.58878, 2.81692, 33.44343], [5.589577, 2.816864, 41.141874], [2.824787, -0.000652, 21.846298], [2.777678, -0.000487, 29.596017], [2.773303, 0.00104, 37.29172], [2.801848, 0.003291, 45.004287], [0.045934, 2.816732, 29.595539], [0.045067, 2.818819, 37.290761], [0.011492, 2.820315, 45.005739]]}}, "run_times": ["r²SCAN relaxation of a strained layer in the DFT code, 4 runs (20 atoms): 26 to 85 s each on 16 vCPUs (AMD EPYC, Intel Xeon).", "r²SCAN bands and permittivity of a strained layer in the DFT code (20 atoms): 102 s on 16 vCPUs (AMD EPYC).", "r²SCAN, HSE06, dielectric-dependent hybrid and spin–orbit levels of a strained layer in the DFT code, 2 runs (20 atoms): 132 to 140 s each on 16 vCPUs (AMD EPYC).", "r²SCAN bands and permittivity of a strained layer in the DFT code (20 atoms): 357 s on 16 vCPUs (AMD EPYC).", "r²SCAN relaxation of the superlattice (120 atoms): 583 s on 16 vCPUs (Intel Xeon)."]}